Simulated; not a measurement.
{"formula": "TlAgTe2", "space_group": "I-4m2", "property": "each d shell's own U and V, and the gap and moments with them", "method": {"name": "linear response for U and V in r²SCAN, starting from the crystal as relaxed in r²SCAN+rVV10", "program": "dft", "settings": {"element": "Ag"}, "run_in": "r²SCAN+U+V", "as_run": ["Linear response in the DFT code, in r²SCAN, gives this crystal no U. Ag has a full d shell, with every orbital at least 97% filled, and a full shell barely responds to a shift of its levels, so that a U from it would mean nothing."], "in_general": "U, the repulsion within a d shell, and V, that with the ligands' p shells, come from their occupations' response to shifted levels, self-consistently in r²SCAN, on the ground state's structure and magnetic order. A U belongs to its functional and orbitals, here the 2+ ions'. Gaps missed measured ones by 0.4 eV on average in chlorides, bromides and chalcogenides, and 1 in oxides. MnF₂'s is over 3 eV too narrow. The DFT code calculates the states, their responses and each U and V. Our own scripts take means, gaps and orbitals' shares from its outputs, and the middle of any V that it gives only as a range."}, "caution": "Some of these results are doubtful; see the notes after them.", "structure": {"cell": {"a": 3.516, "c": 18.803}, "sites": [["Tl", "2a", 0, 0, 0], ["Ag", "2c", 0, 0.5, 0.25], ["Te", "4e", 0, 0, 0.3653]], "relaxed_in": "r²SCAN+rVV10", "starting_structure": "a calculated one from the Materials Project"}, "values": {"mean_U_by_linear_response_in_r²SCAN_in_eV": null, "mean_V_to_the_ligands_by_linear_response_in_r²SCAN_in_eV": null, "band_gap_by_r²SCAN+U+V_in_eV": null, "band_gap_by_r²SCAN+U_with_its_own_U_and_no_V_in_eV": null, "largest_moment_of_an_atom_by_r²SCAN+U+V_in_μB": null}, "notes_on_the_results": {"notes": ["Linear response in the DFT code, in r²SCAN, gives this crystal no U. Ag has a full d shell, with every orbital at least 97% filled, and a full shell barely responds to a shift of its levels, so that a U from it would mean nothing."], "on_the_method": {"caveats": ["This structure dates from 1964 and is doubtful: its published cell changes greatly when it is relaxed."]}}, "run_times": {"this_calculation": ["r²SCAN+U+V ground state (4 atoms, 50 k-points): 2 s on 16 vCPUs (Intel Xeon)."]}}